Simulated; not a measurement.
{"formula": "W3Mo", "space_group": "P4/mmm", "property": "surface energy and work function", "of": {"face": "(1 1 0)", "terminations": ["half a plane of WMo, with 2 W at 1.58 Å beneath it as cut", "half a plane of WMo, with 2 W at 1.58 Å beneath it as cut"]}, "method": {"name": "r²SCAN on a slab", "program": "dft", "known_error": "In our r²SCAN tests, work functions were 0.2 eV too low on average and up to 0.7 (37 faces of 16 crystals), and five elements' mean surface energies within 21% of measurement; compounds' are untested."}, "notes": ["The surface stress is rough: in our test on one face of a metal, it went from 0.8 to 1.9 N/m with the mesh and the thickness.", "The cut leaves half of one plane on each side, and a face that ends in a whole plane can have very different values.", "The cut breaks 35.0 W–Mo (2.74 to 3.16 Å) and 30.0 W–W (2.74 to 3.16 Å) bonds per nm², for the two new faces together.", "The slab's two sides end in the same planes, but their atoms may lie differently, so its energy and stress are their means, and any pair of numbers has one for each.", "The slab is bare and stoichiometric. A learned potential (PET-OMat) chose its cut and starting positions, from which r²SCAN relaxed it, with its middle held. A reconstruction may have been missed, and no other thickness was tried.", "The values leave out spin–orbit coupling."], "caution": "Some of these results are doubtful; see the notes after them.", "structure": {"cell": {"a": 4.475, "c": 3.164}, "sites": [["W", "1a", 0, 0, 0], ["W", "2e", 0, 0.5, 0.5], ["Mo", "1c", 0.5, 0.5, 0]], "relaxed_in": "r²SCAN", "starting_structure": "a calculated one from the Alexandria database", "slab": {"atoms": 40, "thickness_A": 15.8, "surface_cell": {"a": 3.16, "b": 12.66, "gamma": 90.0}}}, "values": {"mean_surface_energy_J_per_m2": 4.1, "work_function_eV": [3.92, 3.92], "mean_tensile_surface_stress_averaged_over_directions_N_per_m": 3.1, "outer_atoms_move_out_from_slab_middle_A": [{"W": -0.21, "Mo": -0.21}, {"W": -0.21, "Mo": -0.21}]}, "ground_state": {"method": "r²SCAN", "program": "dft", "energy_above_hull_meV_per_atom": 3, "magnetic_order": "none"}, "notes_on_the_results": {"notes": ["The final run, on a finer mesh than the relaxation's, leaves forces of up to 0.08 eV/Å, so the moves are rough.", "Another cut of this face gives 4.17 J/m², as the mean of its two sides.", "Another cut of this face gives 3.85 J/m²."]}, "run_times": {"this_property": ["The learned potential PET-OMat, first guess at the structure, which DFT may not use (4 atoms): 10 s on 4 vCPUs (AMD EPYC).", "The learned potential PET-OMat, screening and relaxations of candidate slabs, 3 runs (at most 112 atoms): from 33 s (1 face) to 67 s (13 faces) on 16 vCPUs (Intel Xeon), summing to 2.3 min.", "r²SCAN relaxation in a fixed cell, 6 runs (cell with vacuum): from 19 s (12 atoms, 108 k-points, 5 steps) to 2.4 min (40 atoms, 45 k-points, 7 steps) on 16 vCPUs (AMD EPYC), summing to 7.8 min.", "r²SCAN single point, 8 runs: from 14 s (8 atoms, 1,911 k-points) to 2.8 min (40 atoms, 90 k-points, cell with vacuum) on 16 vCPUs (AMD EPYC), summing to 7.8 min.", "r²SCAN single point, 4 runs: from 13 s (4 atoms, 3,549 k-points) to 46 s (8 atoms, 1,701 k-points) on 4 vCPUs (AMD EPYC), summing to 1.7 min.", "Together these used 4.9 vCPU-hours.", "These runs were for 6 cuts of its faces together."]}}